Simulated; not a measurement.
{"formula": "C12H23PSe", "space_group": "P-1", "property": "orbital make-up of the electronic states", "method": {"name": "r²SCAN+rVV10, with Löwdin's projections of the states", "program": "our DFT code", "known_error": "In our tests on 61 crystals, our DFT code and VASP agreed within 0.05 eV on a centre and 1 point on a share nine times in ten, but another choice of orbitals often changes a share by 10 to 60% of itself, and typically moves a centre by 0.1 eV, or by 0.3 for an early metal's d and 0.7 for a metal's p."}, "notes": ["Our DFT code projects the states on free atoms' orbitals, made orthogonal by Löwdin's method, and our own script averages over energy, so counts and shares are approximate.", "A shell's centre is the mean energy of the middle 80% of its filled states, over all its element's atoms, and its marks are the means around their 10% and 90% points. Its count includes its share of the bonds, so a formally empty shell has one too.", "Energies are from the valence-band top, and states are counted down to −12 eV, or −17 for C 2p, P 3p and Se 4p. A shell may have gaps between its marks, so its centre is a mean and needn't be a level. Weight in a distant band can pull a mark far out, and the centre too.", "The shares of the highest filled and the lowest empty state are means over any states that are degenerate with them. Those within 0.3 eV can differ, since a flatter band nearby can outweigh that state.", "The rest of the states lies in shells that aren't named, such as most elements' outer s, or in no orbital, as between the atoms.", "These states are calculated without spin–orbit coupling, which would split Se 4p.", "The remaining notes are on the crystal's structure and ground state.", "In a crystal of molecules, the gap in r²SCAN+rVV10 was typically 35 to 45% narrower than by G₀W₀ in our tests."], "structure": {"cell": {"a": 7.238, "b": 8.939, "c": 10.005, "alpha": 110.81, "beta": 93.54, "gamma": 91.53}, "sites": [["C", "2i", 0.0065, 0.2215, 0.0741], ["C", "2i", 0.0233, 0.2024, 0.2201], ["C", "2i", 0.11, 0.3478, 0.344], ["C", "2i", 0.1792, 0.2045, 0.9889], ["C", "2i", 0.1795, 0.794, 0.4099], ["C", "2i", 0.2221, 0.9634, 0.5164], ["C", "2i", 0.2285, 0.5939, 0.1619], ["C", "2i", 0.2513, 0.7684, 0.2637], ["C", "2i", 0.3175, 0.3876, 0.3462], ["C", "2i", 0.3719, 0.2611, 0.0677], ["C", "2i", 0.4348, 0.2398, 0.3156], ["C", "2i", 0.4462, 0.1558, 0.1517], ["H", "2i", 0.0537, 0.663, 0.9098], ["H", "2i", 0.0298, 0.452, 0.3504], ["H", "2i", 0.0297, 0.7656, 0.3952], ["H", "2i", 0.0933, 0.3271, 0.4443], ["H", "2i", 0.0986, 0.8674, 0.9951], ["H", "2i", 0.1175, 0.8161, 0.7523], ["H", "2i", 0.0949, 0.0942, 0.2149], ["H", "2i", 0.0864, 0.5465, 0.1577], ["H", "2i", 0.1573, 0.2646, 0.9114], ["H", "2i", 0.1595, 0.9836, 0.6176], ["H", "2i", 0.17, 0.0524, 0.4738], ["H", "2i", 0.1911, 0.0777, 0.9244], ["H", "2i", 0.1751, 0.8421, 0.2141], ["H", "2i", 0.2404, 0.7085, 0.4535], ["H", "2i", 0.2573, 0.5813, 0.0521], ["H", "2i", 0.3613, 0.4763, 0.4515], ["H", "2i", 0.3712, 0.9886, 0.5412], ["H", "2i", 0.3678, 0.0404, 0.112], ["H", "2i", 0.3768, 0.1591, 0.3643], ["H", "2i", 0.3978, 0.8087, 0.2762], ["H", "2i", 0.4099, 0.8693, 0.8705], ["H", "2i", 0.4257, 0.7218, 0.6337], ["H", "2i", 0.4659, 0.2626, 0.9867], ["P", "2i", 0.3886, 0.4618, 0.2072], ["Se", "2i", 0.3356, 0.4347, 0.7448]], "relaxed_in": "r²SCAN+rVV10", "starting_structure": "a measured one from the Crystallography Open Database"}, "values": {"filled_shells": {"C 2p": {"electrons_per_atom": 3.3, "centre_eV": null, "lower_mark_eV": null, "upper_mark_eV": -2.7}, "H 1s": {"electrons_per_atom": 0.7, "centre_eV": -5.19, "lower_mark_eV": -9.8, "upper_mark_eV": -2.6}, "P 3p": {"electrons_per_atom": 2.7, "centre_eV": null, "lower_mark_eV": null, "upper_mark_eV": -2.4}, "Se 4p": {"electrons_per_atom": 4.7, "centre_eV": -0.71, "lower_mark_eV": -4.0, "upper_mark_eV": 0.0}}, "shares_within_0.3_eV_of_the_valence_band_top_percent": {"Se 4p": 85, "C 2p": 9, "H 1s": 2, "P 3p": 1, "the rest": 4}, "shares_within_0.3_eV_of_the_conduction_band_bottom_percent": {"Se 4p": 22, "H 1s": 21, "P 3p": 17, "C 2p": 10, "the rest": 30}, "shares_of_the_highest_filled_state_percent": {"Se 4p": 84, "C 2p": 11, "H 1s": 2, "the rest": 3}, "shares_of_the_lowest_empty_state_percent": {"H 1s": 25, "Se 4p": 21, "P 3p": 15, "C 2p": 10, "the rest": 30}}, "ground_state": {"method": "r²SCAN+rVV10", "program": "our DFT code", "energy_above_hull_meV_per_atom": 48, "magnetic_order": "none"}, "notes_on_the_results": {"notes": ["Part of C 2p lies far down, among the s bands, which pull its lower mark down to −10.1 eV, and can pull its centre too, which comes out at −5.17 eV, so neither is given as a value.", "Part of P 3p lies far down, among the s bands, which pull its lower mark down to −12.9 eV, and can pull its centre too, which comes out at −5.79 eV, so neither is given as a value."]}, "run_times": {"this_property": ["Our DFT code, r²SCAN+rVV10 single point with density of states (74 atoms, 36 k-points, 336-point k-mesh for the density of states): 99 s on 16 vCPUs (AMD EPYC)."]}}